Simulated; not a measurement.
{"formula": "Y2MgTe4", "space_group": "C2/m", "property": "lattice thermal conductivity", "of": {"temperature_K": 600}, "method": {"name": "the phonons' Boltzmann equation with three-phonon, four-phonon and isotope scattering, and wave-like tunnelling between branches, on forces from r²SCAN+rVV10", "program": "The DFT code, phono3py 4.13 and FourPhonon 1.3, with our own scripts for the force constants", "known_error": "In our test of r²SCAN near 300 K on 7 crystals with such strongly damped phonons, it was typically a factor of 1.4 from the measured value, and mostly too low."}, "notes": ["The crystal is taken as perfectly ordered, and any mixing of its elements on one kind of site, as in a solid solution, would usually lower the conductivity, and greatly if their masses differ widely.", "The conductivity is a mean over directions, for the perfect lattice as it is at 0 K, whether or not that survives to this temperature.", "The force constants were fitted to the forces in 206 randomly displaced supercells, with Born charges found by perturbation theory with r²SCAN.", "The strongest bonds set the cubic forces' share, which says little of a loosely held atom.", "The carriers' medians are weighted by the heat that each mode carries, and that of the free path needn't be the product of the other two. These medians follow whichever modes still carry the heat, so more scattering can raise them.", "Branches are counted from the lowest at each wavevector.", "The phonons' mesh has 1,530 wavevectors, and a listed mode's share of the heat is that of all its equivalent wavevectors together. The modes nearest Γ also stand for the longer waves that the mesh misses, so their shares, and those of the lowest frequencies, depend on the mesh.", "Tunnelling between branches is in the conductivity, and is left out of the shares of the heat and of the medians.", "An element's sites are numbered in the order in which the structure lists them.", "Wavevectors q are in the reciprocal axes of the conventional cell.", "The values leave out spin–orbit coupling.", "The remaining notes are on the crystal's structure and ground state.", "The gap in r²SCAN+rVV10 is typically 20 to 30% too narrow, by our tests.", "With spin–orbit coupling a gap in r²SCAN+rVV10 is usually too narrow, so it needn't be nearer the real one than the gap without."], "caution": "Some of these results are doubtful; see the notes after them.", "structure": {"cell": {"a": 15.713, "b": 4.3, "c": 7.508, "beta": 118.04}, "sites": [["Y", "4i", 0.2622, 0, 0.2751], ["Mg", "2a", 0, 0, 0], ["Te", "4i", 0.1145, 0, 0.4374], ["Te", "4i", 0.3733, 0, 0.0292]], "relaxed_in": "r²SCAN+rVV10", "starting_structure": "a calculated one from the Alexandria database"}, "values": {"conductivity_W_per_m_K": 1.2, "conductivity_by_axis_W_per_m_K": {"a": 0.96, "b": 1.4, "c": 1.1}, "principal_conductivities_W_per_m_K": [0.95, 1.2, 1.4], "isotopically_pure_conductivity_W_per_m_K": 1.2, "conductivity_in_100_nm_grains_W_per_m_K": 0.97, "conductivity_by_axis_within_one_100_nm_grain_W_per_m_K": {"a": 0.75, "b": 1.2, "c": 0.87}, "frequency_below_which_heat_is_carried_in_100_nm_grains_cm-1": {"50%": 43, "90%": 101}, "percent_of_heat_by_the_lowest_three_branches_in_100_nm_grains": 72, "lattice_thermal_diffusivity_mm2_per_s": 0.93, "isochoric_heat_capacity_MJ_per_m3_K": 1.28, "heat_carriers": {"median_free_path_nm": 12, "median_speed_km_per_s": 1.8, "median_lifetime_ps": 6.9, "percent_of_heat_capacity_that_carries_half_the_heat": 1.6}, "frequency_below_which_heat_is_carried_cm-1": {"50%": 37, "90%": 92}, "percent_of_heat_by_frequency_cm-1": {"0 to 20": 23, "20 to 40": 31, "40 to 60": 22, "60 to 80": 11, "80 to 100": 5, "100 to 120": 3, "120 to 140": 1, "over 140": 4}, "percent_of_heat_by_branch": {"1": 25, "2": 29, "3": 24, "4": 4, "5": 4, "6": 3, "7 to 21": 11}, "modes_that_carry_the_most_heat": [{"branch": 3, "at": "q = (1/5, 0, 0)", "equivalent_wavevectors": 2, "frequency_cm-1": 18, "speed_km_per_s": 3.6, "lifetime_ps": 49, "percent_of_heat": 2.6}, {"branch": 3, "at": "q = (0, 0, 1/9)", "equivalent_wavevectors": 2, "frequency_cm-1": 20, "speed_km_per_s": 3.5, "lifetime_ps": 38, "percent_of_heat": 2.1}, {"branch": 3, "at": "q = (0, 1/17, 0)", "equivalent_wavevectors": 2, "frequency_cm-1": 17, "speed_km_per_s": 3.7, "lifetime_ps": 34, "percent_of_heat": 1.8}, {"branch": 2, "at": "q = (1/5, 1/17, 0)", "equivalent_wavevectors": 4, "frequency_cm-1": 14, "speed_km_per_s": 2.1, "lifetime_ps": 55, "percent_of_heat": 1.8}, {"branch": 1, "at": "q = (0, 0, 1/9)", "equivalent_wavevectors": 2, "frequency_cm-1": 12, "speed_km_per_s": 2.4, "lifetime_ps": 50, "percent_of_heat": 1.2}, {"branch": 2, "at": "q = (1/5, 0, −1/9)", "equivalent_wavevectors": 2, "frequency_cm-1": 10, "speed_km_per_s": 1.7, "lifetime_ps": 86, "percent_of_heat": 1.2}, {"branch": 1, "at": "q = (1/5, 0, −1/9)", "equivalent_wavevectors": 2, "frequency_cm-1": 9, "speed_km_per_s": 1.8, "lifetime_ps": 77, "percent_of_heat": 1.1}, {"branch": 3, "at": "q = (0, 1/17, 1/9)", "equivalent_wavevectors": 4, "frequency_cm-1": 27, "speed_km_per_s": 3.6, "lifetime_ps": 12, "percent_of_heat": 1.1}], "heat_capacity_weighted_anharmonic_linewidth_percent_of_frequency": 5.3, "cubic_forces_at_classical_thermal_displacements_percent_of_harmonic": 29, "four_phonon_percent_of_heat_carrying_phonons_scattering": 11, "tunnelling_percent_of_conductivity": 12}, "ground_state": {"method": "r²SCAN+rVV10", "program": "dft", "energy_above_hull_meV_per_atom": 14, "magnetic_order": "none"}, "notes_on_the_results": {"notes": ["The direction of the lowest principal value lies 4° from a.", "The conductivity would be 12% higher without four-phonon scattering, and unchanged in the relaxation-time approximation.", "Our own correction for the longest sound waves, which phono3py's mesh samples poorly, gives 9% of the conductivity.", "The grains' walls are taken to scatter every phonon. The conductivity in grains includes 0.14 W/(m K) of tunnelling, which was calculated again with the walls' scattering added to the modes' widths. The values by axis within one grain include tunnelling.", "Tunnelling isn't calculated again for the mean values without four-phonon scattering and with one isotope of each element, but is held at 0.14 W/(m K).", "By the fitted force constants, the lowest optical mode at Γ is 64 cm⁻¹, moving the atoms mostly along b, with 71% of its kinetic energy on Te (51% on Te1 and 20% on Te2) and 29% on Y; and the lowest mode of the waves that double the cell, at q = (1, 0, 1/2), is 30 cm⁻¹, with 71% of its kinetic energy on Te (39% on Te1 and 32% on Te2) and 25% on Y. Under 40 cm⁻¹ the fit can be off by tens of cm⁻¹, and can hide a weak instability. A mode can be low because its atoms are heavy, so these shares needn't show which atom is held most loosely.", "At 600 K its phonons are strongly damped. Heat then also shifts their frequencies, which is left out, and can change the value by a third or more.", "A separate calculation of its harmonic spectrum, by frozen waves, found no imaginary mode at its own wavevectors."]}, "run_times": {"this_property": ["Drawing of randomly displaced supercells: 2 s on 4 vCPUs (AMD EPYC).", "r²SCAN+rVV10 single point, 134 runs: from 7 s (28 atoms, 2×2×2 k-mesh) to 20 s (35 atoms, 18 k-points) on 16 vCPUs (AMD EPYC), summing to 23 min.", "r²SCAN+rVV10 single point, 76 runs: from 12 s (21 atoms, 2×2×2 k-mesh) to 26 s (35 atoms, 4 k-points) on 4 vCPUs (AMD EPYC), summing to 22 min.", "r²SCAN DFPT permittivity and Born charges with their ground state (7 atoms, 108 k-points, further k-points of its own for the field's response): 30 s on 16 vCPUs (Intel Xeon).", "phono3py and FourPhonon, phonon Boltzmann transport with three-phonon scattering and randomly sampled four-phonon processes, after a fit of force constants to given forces (7 atoms, 1,530 three-phonon q-points): 5.7 min on 16 vCPUs (Intel Xeon).", "Together these used 9.3 vCPU-hours."]}}